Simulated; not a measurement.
{"formula": "ZrMnB4", "space_group": "Pbam", "property": "orbital make-up of the electronic states", "method": {"name": "r²SCAN, with Löwdin's projections of the states", "program": "our DFT code", "known_error": "In our tests on 61 crystals, our DFT code and VASP agreed within 0.05 eV on a centre and 1 point on a share nine times in ten, but another choice of orbitals often changes a share by 10 to 60% of itself, and typically moves a centre by 0.1 eV, or by 0.3 for an early metal's d and 0.7 for a metal's p."}, "notes": ["Our DFT code projects the states on free atoms' orbitals, made orthogonal by Löwdin's method, and our own script averages over energy, so counts and shares are approximate.", "A shell's centre is the mean energy of the middle 80% of its filled states, over all its element's atoms, and its marks are the means around their 10% and 90% points. Its count includes its share of the bonds, so a formally empty shell has one too.", "Energies are from the Fermi level, and states are counted down to −12 eV, or −17 for Zr 4d and B 2p. A shell may have gaps between its marks, so its centre is a mean and needn't be a level. Weight in a distant band can pull a mark far out, and the centre too.", "Densities of states are of both spins, and are converged to about 5%, except beside narrow peaks and in dips. Those at the Fermi level are averaged over about 0.1 eV, so beside a steep edge they take in its tail.", "The rest of the states lies in shells that aren't named, such as most elements' outer s, or in no orbital, as between the atoms. Most metals' empty p shells aren't projected on, so their neighbours' counts and shares take in part of that weight.", "The remaining notes are on the crystal's structure and ground state.", "r²SCAN can give a metal moments that are too large, or that the real one lacks, and can choose the wrong order."], "caution": "The crystal's structure or ground state is in some doubt; see the notes after the results.", "values": {"filled_shells": {"Zr 4d": {"electrons_per_atom": 2.9, "centre_eV": -4.11, "lower_mark_eV": -9.5, "upper_mark_eV": -0.9}, "Mn 3d": {"electrons_per_atom": 5.8, "centre_eV": -2.68, "lower_mark_eV": -5.9, "upper_mark_eV": -0.6}, "B 2p": {"electrons_per_atom": 2.6, "centre_eV": -5.39, "lower_mark_eV": -10.3, "upper_mark_eV": -2.3}}, "states_at_the_fermi_level_per_eV_per_atom": 0.25, "mean_states_per_eV_per_atom_in_ranges_from_the_fermi_level": {"−1.5 to 0 eV": 0.3, "−0.3 to 0 eV": 0.3, "0 to 0.3 eV": 0.26, "0 to 1.5 eV": 0.32}, "shares_at_the_fermi_level_percent": {"Mn 3d": 55, "B 2p": 21, "Zr 4d": 21, "the rest": 4}, "states_at_the_fermi_level_per_eV_per_atom_of_its_element": {"Zr 4d": 0.31, "Mn 3d": 0.82, "B 2p": 0.078}}, "structure": {"cell": {"a": 5.801, "b": 11.226, "c": 3.294}, "sites": [["Zr", "4g", 0.1286, 0.1495, 0], ["Mn", "4g", 0.1313, 0.4126, 0], ["B", "4h", 0.0239, 0.6934, 0.5], ["B", "4h", 0.1148, 0.5477, 0.5], ["B", "4h", 0.1346, 0.9675, 0.5], ["B", "4h", 0.2107, 0.8134, 0.5]], "relaxed_in": "r²SCAN", "starting_structure": "a calculated one from the Alexandria database"}, "ground_state": {"method": "r²SCAN", "program": "our DFT code", "energy_above_hull_meV_per_atom": 0, "magnetic_order": "antiferromagnetic"}, "notes_on_the_results": {"notes": ["Within 1.5 eV of the Fermi level the density of states, per eV and atom and averaged over about 0.1 eV, is highest (0.42) at +0.95 eV. Within 1.5 eV of the Fermi level it is lowest (0.24) at −1.40 eV.", "The remaining notes are on the crystal's structure and ground state.", "Against the structure on which the magnetic orders were first compared, the lowest one's relaxation strains the crystal by up to 1.0%."]}, "run_times": {"this_property": ["Our DFT code, r²SCAN single point with density of states (48 atoms, 144 k-points, 720-point k-mesh for the density of states, spin-polarised): 4.6 min on 16 vCPUs (AMD EPYC)."]}}